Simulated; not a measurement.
{"formula": "Sr5Al2Sb6", "space_group": "Pnma", "property": "point defect", "of": {"defect": "interstitial H"}, "method": {"name": "DD-RSH-CAM supercell at one k-point, with the atoms held where r²SCAN+rVV10 left them after a search in PBEsol, and corrected for its size", "program": "VASP 6.6.1, with our DFT code for the band gap and the permittivities, and pydefect 0.10.1 for the correction", "known_error": "Hydrogen's levels were 0.13 eV from measured ones on average in eight semiconductors."}, "notes": ["Charges from +1 to −1 were calculated, in a supercell of 52 atoms whose images lie 10.4 Å apart. There, at one mean-value k-point, away from Γ, VASP relaxed eleven defect structures with PBEsol, and then, with r²SCAN+rVV10, the best at each charge that the defect held. A relaxation stops, often at its first step in the second functional, once it is predicted to gain under 4 meV more in the first or 8 meV in the second, and that gain is counted. One that runs out of steps may have up to 50 meV left. The size correction (after Kumagai and Oba) uses a static permittivity of 16 to 21 by axis.", "Only its likeliest places were calculated, so a lower one may have been missed. Only the nearest neighbours are listed, so longer bonds may be left out.", "The remaining notes are on the crystal's structure and ground state.", "Without spin–orbit coupling, a narrow gap in r²SCAN+rVV10 of a compound of Sb, Te, Hg or Tl can be too wide as well as too narrow."], "caution": "Some of these results are doubtful; see the notes after them.", "structure": {"cell": {"a": 12.142, "b": 10.366, "c": 13.404}, "sites": [["Sr", "4c", 0.1618, 0.25, 0.1862], ["Sr", "8d", 0.0804, 0.0257, 0.763], ["Sr", "8d", 0.1688, 0.0212, 0.4648], ["Al", "4c", 0.3114, 0.25, 0.799], ["Al", "4c", 0.4216, 0.25, 0.5665], ["Sb", "4c", 0.1491, 0.25, 0.9359], ["Sb", "4c", 0.3549, 0.25, 0.3779], ["Sb", "4c", 0.4542, 0.25, 0.1213], ["Sb", "4c", 0.5018, 0.25, 0.9095], ["Sb", "8d", 0.1731, 0.5557, 0.1703]], "relaxed_in": "r²SCAN+rVV10", "starting_structure": "a calculated one from the Materials Project"}, "values": {"host_band_gap_eV": 1.29, "stable_charges": null, "transition_levels": [{"charges": "+1/-1", "above_valence_band_eV": null, "below_conduction_band_eV": null}]}, "ground_state": {"method": "r²SCAN+rVV10", "program": "our DFT code", "energy_above_hull_meV_per_atom": 0, "magnetic_order": "none"}, "notes_on_the_results": {"notes": ["VASP then ran DD-RSH-CAM on two of the defect's structures and on the perfect cell, with the atoms held. Those are the states that were stable in r²SCAN or might become so, and the hybrid hasn't tested any other charge. The valence-band top is the perfect cell's highest level, moved by r²SCAN's step from its k-point to the true top, and the gap of 1.3 eV is DD-RSH-CAM's by our DFT code. These values leave out spin–orbit coupling, which narrows the ground state's gap by 0.07 eV. DD-RSH-CAM's share of exact exchange falls from 100% at short range to 9% at long range, which is the inverse of the crystal's electronic permittivity, and is half way between at 0.4 Å.", "As the Fermi level rises through the gap, the defect's charge seems to go from +1 to −1. (+1/−1) isn't settled: at a charge of 0, the search for a trapped hole found only one that has at most a quarter of its orbital on any one atom, and whose depth this method can't give. Whatever that state's energy, the charges +1 and −1 cross 0.53 eV above the valence-band top and 0.76 eV below the conduction-band bottom, so the acceptor level is at least that deep. The charge of +1 may not be stable at all, since the state at a charge of 0 may lie lower.", "Counting from the valence-band top, the study from r²SCAN+rVV10's energies, in HSE06's gap of 1.3 eV, has (+1/−1) unsettled at 0.37 eV.", "At a charge of +1, it has 1 Sb at 1.77 Å. At a charge of −1, it has 3 Sr at 2.27 to 2.34 Å.", "Another form of this crystal is 2 meV per atom lower, so this one may be unstable to a distortion that this supercell can't hold."]}, "run_times": {"this_property": ["Our DFT code, r²SCAN DFPT permittivity and Born charges with their ground state (52 atoms, 3×3×3 k-mesh, further k-points of its own for the field's response): 6.2 min on 16 vCPUs (AMD EPYC).", "Our DFT code, RPA@r²SCAN dielectric matrix at one q-point with its ground state (52 atoms, 1 k-point, 7,038 empty bands, 100 eV screening cutoff): 23 min on 16 vCPUs (AMD EPYC).", "Our DFT code, DD-RSH-CAM single point (52 atoms, 4 k-points): 10 min on 32 vCPUs (AMD EPYC).", "Our DFT code, DD-RSH-CAM's screened stand-in single point with band energies (52 atoms, 4 k-points, bands at 2 k-points): 58 min on 32 vCPUs (Intel Xeon).", "Our DFT code, r²SCAN single point, 2 runs (52 atoms): 15 s (8 k-points) and 30 s (24 k-points) on 16 vCPUs (AMD EPYC).", "Our DFT code, r²SCAN single point with band energies, 4 runs (52 atoms): from 29 s (3×3×3 k-mesh, bands at 4 k-points) to 73 s (8 k-points, bands at 43 k-points) on 16 vCPUs (AMD EPYC), summing to 3.2 min.", "Our DFT code, HSE06 single point with band energies (52 atoms, 4 k-points, bands at 2 k-points): 38 min on 32 vCPUs (AMD EPYC).", "Our DFT code, r²SCAN DFPT Γ-point phonons, permittivity and Born charges with their ground state (52 atoms, 3×3×3 k-mesh, further k-points of its own for the field's response): 17 min on 16 vCPUs (AMD EPYC).", "pydefect, finite-size charge corrections, 26 runs: 2 to 4 s each on 4 vCPUs (AMD EPYC), summing to 77 s.", "Its runs, timed or not, include those on the perfect crystal, and the semilocal search for the defect's structures."]}}